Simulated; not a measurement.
{"formula": "Y8RhGe3Te4", "space_group": "R-3m", "property": "plasma frequency and Fermi velocity", "method": {"name": "r²SCAN+rVV10", "program": "The DFT code and BoltzTraP2 26.3.1", "known_error": "In our tests on 28 metals, its plasma frequencies missed the measured ones by 13% in the median and were mostly too high, most of all in the magnets Fe and FeSn, at 1.7 and 2.6 times the measured."}, "notes": ["BoltzTraP2 interpolated the bands from 417 irreducible k-points. The sums over the Fermi surface are at 300 K, without spin–orbit coupling. The plasma frequency is Drude's, unscreened. All electrons are taken to have one mean free path λ, which isn't calculated. Correlations that make electrons heavier are left out."], "values": {"plasma_frequency_eV": 1.89, "rms_fermi_velocity_1e5_m_per_s": 2.78, "resistivity_times_mean_free_path_1e-16_ohm_m2": 40.6, "lowest_plasma_frequency_eV": 1.88, "highest_plasma_frequency_eV": 1.9, "resistivity_times_mean_free_path_along_best_axis_1e-16_ohm_m2": 39.8, "resistivity_times_mean_free_path_along_worst_axis_1e-16_ohm_m2": 40.9}, "structure": {"cell": {"a": 8.399, "c": 21.259}, "sites": [["Y", "6c", 0, 0, 0.2596], ["Y", "18h", 0.165, 0.835, 0.0717], ["Rh", "3a", 0, 0, 0], ["Ge", "9e", 0.5, 0, 0], ["Te", "3b", 0, 0, 0.5], ["Te", "9d", 0.5, 0, 0.5]], "relaxed_in": "r²SCAN+rVV10", "starting_structure": "a calculated one from the Alexandria database"}, "ground_state": {"method": "r²SCAN+rVV10", "program": "dft", "energy_above_hull_meV_per_atom": 61, "magnetic_order": "none"}, "notes_on_the_results": {"notes": ["The plasma frequency is 1.88 eV in the ab plane and 1.90 along c, with a root mean square of 1.89. On their own k-mesh, these sums have 0.48 states per eV and atom at the Fermi level.", "The resistivity times λ is 40.9 × 10⁻¹⁶ Ω m² in the ab plane and 39.8 along c, with a harmonic mean of 40.6."]}, "run_times": {"this_property": ["r²SCAN+rVV10 single point with band energies, 7 runs (16 atoms, 5×5×5 k-mesh): from 23 s (bands at 65 k-points) to 75 s (bands at 320 k-points) on 16 vCPUs, summing to 5.3 min.", "BoltzTraP2, band interpolation and Boltzmann transport, 4 runs (16 atoms, 5 bands): from 2 s (32 irreducible k-points) to 3 s (146 irreducible k-points) on 4 vCPUs (AMD EPYC), summing to 10 s.", "Together these used 85 vCPU-minutes."]}}